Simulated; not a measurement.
{"formula": "ZnIn5S8", "space_group": "F-43m", "property": "optical response and colour of a metal", "method": {"name": "r²SCAN", "program": "dft", "known_error": "In our tests on 21 metals, its reflectance near 633 nm missed the measured one by 4 percentage points in the median, but by 19 to 28 in copper, TiN and AuAl₂, and in an earlier test by 38 in VN."}, "notes": ["The spectrum is that of independent particles, without local fields or spin–orbit coupling. The free electrons' damping isn't calculated, but taken as 0.1 eV. The transitions between bands are smeared by 0.1 eV, and their lifetimes, which would smooth peaks and dips, are left out.", "A reflectance is a flat surface's at normal incidence, and the colour is that of its mirror reflection in daylight. They and ε are means over polarisations. The film is free-standing and has that mean ε, and the sunlight is AM1.5G. The sphere is far smaller than the wavelength, and a value for a range is a mean over photon energy.", "The lowest plasmon is taken as the first energy at which ε₁ rises through zero with an ε₂ under 2, or under 5 if that zero is sharp. The strongest peak of energy loss can lie far higher."], "values": {"unscreened_plasma_energy_of_free_electrons_eV": 2.91, "lowest_plasmon_eV": 1.19, "interband_onset_eV": null, "width_of_clear_window_above_plasmon_eV": 1.83, "reflectance_percent": {"450 nm": 22, "550 nm": 17, "633 nm": 15, "650 nm": 14}, "permittivity_at_633_nm": {"ε1": 5.1, "ε2": 0.24}, "interband_ε2": {"0.5 eV": 5.9, "0.75 eV": 0.23, "1 eV": 0.23, "1.25 eV": 0.0, "1.5 eV": 0.0, "2 eV": 0.19, "3 eV": 0.93, "5 eV": 7.6}, "colour_CIELAB": {"L*": 49, "a*": -1, "b*": -10, "C*": 10}, "sunlight_absorbed_by_an_opaque_piece_percent": 72, "daylight_through_a_10_nm_film_percent": 91, "absorption_of_a_small_sphere_in_water_um2_per_um3": {"400 to 700 nm": 1.0, "700 to 1350 nm": 13}, "mean_interband_ε2_from_800_to_2500_nm": 0.59}, "structure": {"cell": {"a": 10.836}, "sites": [["Zn", "4a", 0, 0, 0], ["In", "4c", 0.25, 0.25, 0.25], ["In", "16e", 0.6274, 0.6274, 0.6274], ["S", "16e", 0.3834, 0.3834, 0.3834], ["S", "16e", 0.8716, 0.8716, 0.8716]], "relaxed_in": "r²SCAN", "starting_structure": "a calculated one from the Alexandria database"}, "ground_state": {"method": "r²SCAN", "program": "dft", "energy_above_hull_meV_per_atom": 44, "magnetic_order": "none"}, "notes_on_the_results": {"notes": ["With the transitions between bands, the lowest plasmon lies at 1.19 eV, where the mean ε₁ rises through zero and ε₂, with the free electrons' part, is 0.50.", "Up to 8 eV, the mean ε₂ of the transitions between bands has local peaks of 0.25 at 2.1 eV, 11 at 4.6 eV and 11 at 6.4 eV. It is already over 1 at 0.3 eV, the lowest energy that is looked at, so no onset is given. But it falls under 1 higher up. Counting only energies below 5 eV, it stays there longest from 0.64 eV, and that stretch ends at 3.02 eV. It stays under 1 from the plasmon up to 3.02 eV, which is a clear window of 1.83 eV.", "Between 0.5 and 5 eV, a small sphere of it in water absorbs with its most prominent peak at 0.99 eV, where its cross-section for each volume is 89 μm² per μm³ and ε is −3.3 + 1.1i. The sphere's plasmon needs ε₁ near −3.5 and a small ε₂.", "The remaining notes are on the crystal's structure and ground state.", "The ground state's Fermi level lies about 1.4 eV above a gap of about 1.2 eV, with 1 electron between them for every 14 atoms."]}, "run_times": {"this_property": ["r²SCAN single point with independent-particle optics (14 atoms, 6×6×6 k-mesh, 157 bands, k·p interpolation between the k-points): 56 s on 4 vCPUs (AMD EPYC)."]}}